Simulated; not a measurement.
{"formula": "Ba3Al10TiO20", "space_group": "C2/m", "property": "refractive index and optical absorption", "method": {"name": "r²SCAN by independent particles, moved to HSE06's gap, without excitons, local fields, phonons or spin–orbit coupling", "program": "dft", "known_error": "In our tests on 54 crystals with direct gaps over 1.2 eV, it missed the refractive index measured below the gap by 3% on average, while Abbe numbers were about a quarter too high, and absorption near the edge was often only half the measured."}, "notes": ["The onsets share the error of HSE06's gap. In our tests on 35 oxides of early transition metals to which it gave over 4 eV, HSE06's gap was always wider than the measured one, mostly an edge of absorption, by 1.0 eV on average.", "Coordinates of k are in the reciprocal axes of the conventional cell.", "The remaining notes are on the crystal's structure and ground state.", "In a wide-gap oxide of Ti, V, Nb, Ta, Mo or W, the gap in r²SCAN is typically 0 to 15% below the measured edge of absorption, by our tests."], "values": {"refractive_index_at_long_wavelengths": 1.73, "electronic_permittivity": 2.99, "refractive_index_at_589_nm": 1.75, "refractive_index_at_589_nm_by_polarisation": {"along b": 1.73, "at 3° from a": 1.73, "nearly perpendicular to the ab plane": 1.78}, "birefringence_at_long_wavelengths": 0.04, "birefringence_at_589_nm": 0.045, "abbe_number": 52, "onset_of_direct_absorption_at_1_per_μm_eV": 5.27, "onset_above_band_gap_eV": 0.16, "onset_of_direct_absorption_at_10_per_μm_eV": 5.7, "direct_absorption_at_589_nm_per_μm": 0, "efficiency_of_an_ideal_solar_cell_0.5_μm_thick_by_direct_absorption_percent": 0.0}, "structure": {"cell": {"a": 15.604, "b": 11.39, "c": 4.982, "beta": 107.88}, "sites": [["Ba", "2a", 0, 0, 0], ["Ba", "4i", 0.2785, 0, 0.2514], ["Al", "4h", 0, 0.3637, 0.5], ["Al", "8j", 0.1366, 0.2863, 0.1637], ["Al", "8j", 0.1466, 0.1396, 0.6589], ["Ti", "2b", 0, 0.5, 0], ["O", "4i", 0.1061, 0, 0.5339], ["O", "4i", 0.4372, 0, 0.6066], ["O", "8j", 0.071, 0.3769, 0.8875], ["O", "8j", 0.0849, 0.2552, 0.4328], ["O", "8j", 0.1387, 0.1509, 0.0015], ["O", "8j", 0.2392, 0.3563, 0.3111]], "relaxed_in": "r²SCAN", "starting_structure": "a calculated one from the Materials Project"}, "ground_state": {"method": "r²SCAN", "program": "dft", "energy_above_hull_meV_per_atom": 9, "magnetic_order": "none"}, "notes_on_the_results": {"notes": ["Every transition is moved up by 1.35 eV, which makes the least direct gap 5.24 eV, as in HSE06. The band gap in HSE06 is 5.11 eV, and without phonons nothing is absorbed between the two.", "The transition across r²SCAN's least direct gap, at the zone-boundary point k = (1, 0, −0.5), is weak: its Kane energy 2|p|²/m is 0.06 eV, as a mean over polarisations. No transition at that point up to 3.0 eV higher has a mean Kane energy of 1 eV.", "Some polarisation reaches 1 per μm at 5.24 eV, and at 5.43 eV all of them do, a spread of 0.19 eV. The first polarisation lies at 54° from a and the last along a, 54° apart.", "Up to 12 eV, the mean ε₂, smoothed, has peaks of 0.81 at 6.0 eV and 3.4 at 9.2 eV."]}, "run_times": {"this_property": ["HSE06 single point with band energies (34 atoms, 18 k-points, bands at 5 k-points): 33 s on 16 vCPUs (AMD EPYC).", "r²SCAN single point with independent-particle optics, 2 runs (34 atoms, 40 k-points): 14 s (1 k-point for the optics, 76 empty bands) and 3.9 min (114 empty bands) on 16 vCPUs (AMD EPYC).", "Together these used 75 vCPU-minutes."]}}